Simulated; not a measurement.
{"formula": "TiS3", "space_group": "P2_1/m", "property": "an insulator's quasiparticle gap, as photoemission measures it", "method": {"name": "G₀W₀, starting from the crystal as relaxed in r²SCAN+rVV10", "program": "dft", "settings": {"start": "r²SCAN"}, "as_run": ["G₀W₀ from r²SCAN, by the DFT code, on the structure that r²SCAN+rVV10 relaxed in the DFT code, with the screening's full dependence on frequency and without spin–orbit coupling or phonons."], "by_quantity": ["band gap, least direct gap: G₀W₀ from r²SCAN"], "in_general": "One step of many-body perturbation theory corrects a starting functional's band edges for screened exchange and correlation. Excitons, phonons and spin–orbit coupling, which usually lower absorption edges, are left out. Started from r²SCAN it averaged 0.1 eV above 24 simple solids' measured gaps, and started from HSE06 0.3, scattering by 0.2. From r²SCAN, shallow filled d levels left gaps too narrow, by 1.4 eV in CuCl and 0.5 in ZnO, probably partly because our basis is incomplete. The DFT code calculates the quasiparticle levels. Our own scripts extrapolate them in plane waves and k-points, interpolate the corrections onto the crystal's denser bands, and for heavy atoms may estimate spin–orbit coupling from its effect in r²SCAN."}, "notes": ["G₀W₀ from r²SCAN, by the DFT code, on the structure that r²SCAN+rVV10 relaxed in the DFT code, with the screening's full dependence on frequency and without spin–orbit coupling or phonons."], "structure": {"cell": {"a": 4.996, "b": 3.402, "c": 8.818, "beta": 97.44}, "sites": [["Ti", "2e", 0.2155, 0.25, 0.3476], ["S", "2e", 0.0293, 0.25, 0.822], ["S", "2e", 0.6227, 0.25, 0.8254], ["S", "2e", 0.7381, 0.25, 0.4498]], "relaxed_in": "r²SCAN+rVV10", "starting_structure": "a measured one from the Crystallography Open Database"}, "values": {"band_gap_by_G₀W₀_from_r²SCAN_in_eV": 1.12, "least_direct_gap_by_G₀W₀_from_r²SCAN_in_eV": 1.14, "excess_of_the_least_direct_gap_over_the_band_gap_by_G₀W₀_from_r²SCAN_in_eV": 0.02}, "notes_on_the_results": {"notes": ["Band gap by G₀W₀: 1.12 eV, indirect, from Γ to the zone-boundary point k = (0, 0, 0.5). The least direct gap is 1.14 eV, at the zone-boundary point k = (0, 0, 0.5). Other k-points, in another valley or along a flat band, lie so near an edge in energy that whether the gap is direct is too close to tell. Taken at face value, the valence band is 0.02 eV lower at the zone-boundary point k = (0, 0, 0.5) than at Γ. Here k is in the reciprocal axes of the conventional cell.", "In r²SCAN without rVV10, G₀W₀'s two edge states lie 0.50 eV apart. With bare exact exchange in place of r²SCAN's exchange and correlation they would lie 7.9 eV apart, so screening takes back 6.8 eV. The quasiparticles' weights Z are 0.73 at the top and 0.71 at the bottom.", "Convergence: 112 k-points, with the screening and the empty bands cut off at 100 eV, give an unconverged 1.07 eV. Extrapolating the mesh, from 50 and 112 points, changes that by 0.00 eV. Extrapolating the basis, by runs with harder PAW files and cutoffs of up to 260 eV on a coarser mesh, and by a remainder that is fitted to higher cutoffs in small cells, changes it by +0.05 eV. The numerical error is about ±0.05 eV, mostly from the basis."], "on_the_method": {"caveats": ["The numerical error is about ±0.05 eV, mostly from the basis."], "uncertainty_of_the_calculation": {"band gap": "0.05 eV"}}}, "run_times": {"this_calculation": ["G₀W₀@r²SCAN quasiparticle energies with their ground state, 5 runs (8 atoms): from 23 s (4 k-points, 368 bands, 100 eV screening cutoff) to 7.1 min (50 k-points, 368 bands, 100 eV screening cutoff) on 4 vCPUs (Intel Xeon), summing to 16 min.", "G₀W₀@r²SCAN quasiparticle energies with their ground state (8 atoms, 112 k-points, 368 bands, 100 eV screening cutoff): 6.9 min on 16 vCPUs (AMD EPYC).", "r²SCAN+rVV10 single point with band energies (8 atoms, 150 k-points, bands at 53 k-points): 15 s on 4 vCPUs (Intel Xeon).", "Together these used 3.0 vCPU-hours."]}}